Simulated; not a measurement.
{"formula": "TiV2Cr", "space_group": "P4/mmm", "property": "magnetic ground state among collinear orders", "method": {"name": "r²SCAN", "program": "dft", "known_error": "On metals of V to Ni other than oxides and halides in our tests, it told rightly whether a magnet has a net moment or is an antiferromagnet in 82 of 96, made strong magnets' net moments 14% too large on average, and gave moments to 13 of 22 that have no magnetic order. Its competing phases and elements may have used any of our builds. Put on one zero, their energies agreed within 0.13 meV per atom in nine of ten, but about one magnetic run in fifty ended in another state."}, "notes": ["The moments are spins alone, and a site's is that within a sphere whose radius is about 0.4 of its atom's shortest bond.", "The polarisation is averaged over about 0.1 eV.", "Moments that are too large can reverse the polarisation's sign, as they do in iron.", "r²SCAN puts the magnetic metals Cr, Fe and Co too low in energy beside many of their compounds, so one that has been made can seem unstable, most of all where that element is among its competing phases.", "In our tests r²SCAN made most magnetic metals' net moments too large, a few by over half. A weak moment can be several times too large, and even a large one may not be real."], "caution": "Some of these results are doubtful; see the notes after them.", "structure": {"cell": {"a": 3.021, "c": 6.238}, "sites": [["Ti", "1a", 0, 0, 0], ["V", "2h", 0.5, 0.5, 0.2733], ["Cr", "1b", 0, 0, 0.5]], "relaxed_in": "r²SCAN", "starting_structure": "a calculated one from the Alexandria database"}, "values": {"magnetic_order": "ferrimagnetic", "kind_of_order_is_decided_in_this_method": true, "net_moment_μB_per_formula_unit": 1.69, "magnetisation_T": 0.35, "site_moments_μB": {"Ti": 0.15, "V": 1.36, "Cr": -1.71}, "spin_polarisation_at_fermi_level_percent": 19, "list_of_orders": [{"order": "the ground state's order (spins opposed in all of the Cr–V pairs at 2.56 Å and none of the V–V pairs at 3.41 Å)", "energy_meV_per_magnetic_atom": -67}, {"order": "spins opposed in all of the Cr–V pairs at 2.56 Å and all of the V–V pairs at 3.41 Å (0.7 μB on V and 1.3 μB on Cr)", "energy_meV_per_magnetic_atom": -14.1}, {"order": "spins opposed in all of the Cr–V pairs at 2.56 Å and all of the V–V pairs at 3.41 Å (0.7 μB on V and 1.4 μB on Cr)", "energy_meV_per_magnetic_atom": -14.0}, {"order": "no moments", "energy_meV_per_magnetic_atom": 0}]}, "ground_state": {"method": "r²SCAN", "program": "dft", "energy_above_hull_meV_per_atom": 82}, "notes_on_the_results": {"notes": ["By their coarse meshes of k-points, the list's energies can be several meV off.", "Spins are opposed in all of the Cr–V pairs at 2.56 Å and in none of the V–V pairs at 2.83 Å.", "This is the lowest state found from 27 collinear starts. The list's distances and energies, per V or Cr atom, are from rougher runs with fewer k-points, on one structure close to the final one. With the two compared states relaxed and with the full k-points, this state lies 33 meV per V or Cr atom below the state without moments. The list leaves out further states, from −13.8 up."]}}